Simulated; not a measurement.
{"formula": "TlPSe2S", "space_group": "Immm", "property": "electric field gradients and quadrupole couplings", "method": {"name": "r²SCAN+rVV10", "program": "dft", "known_error": "In our tests on 74 crystals, 83 quadrupole couplings of various elements lay typically 10% from the measured ones, and within 25% four times in five, though small ones can be far off."}, "notes": ["The gradients are for atoms at rest. Vzz is the tensor's principal value of largest size. A coupling is the size of eQVzz/h, for the isotope's tabulated quadrupole moment Q (Stone, IAEA, INDC(NDS)-0833, 2021).", "Spin–orbit coupling is left out, which can move the gradients at and beside Tl. In our tests it moved some heavy elements' by next to nothing, and Bi's in Bi₂Se₃ by over half.", "We haven't compared a gradient at Tl with measurement, so the known error doesn't cover it.", "The remaining notes are on the crystal's structure and ground state.", "The gap in r²SCAN+rVV10 is typically 20 to 30% too narrow, by our tests."], "values": {"sites": {"Tl": {"Vzz_1e21_V_per_m2": -1.49, "asymmetry": 0.09}, "P": {"Vzz_1e21_V_per_m2": -3.93, "asymmetry": 0.56}, "Se": {"Vzz_1e21_V_per_m2": 44.7, "asymmetry": 0.07}, "S": {"Vzz_1e21_V_per_m2": -19.9, "asymmetry": 0.68, "Vzz_axis": "along a", "isotope": "33S", "quadrupole_coupling_size_MHz": 33.4, "highest_NQR_line_MHz": 17.9}}}, "structure": {"cell": {"a": 7.133, "b": 8.004, "c": 9.205}, "sites": [["Tl", "4g", 0, 0.2636, 0], ["P", "4i", 0, 0, 0.3395], ["Se", "8m", 0.2532, 0, 0.2162], ["S", "4h", 0, 0.1943, 0.5]], "relaxed_in": "r²SCAN+rVV10", "starting_structure": "a calculated one, made by putting other elements into a structure from the Materials Project or the Crystallography Open Database and relaxing it with the learned potential PET-OMat"}, "ground_state": {"method": "r²SCAN+rVV10", "program": "dft", "energy_above_hull_meV_per_atom": 7, "magnetic_order": "none"}, "notes_on_the_results": {"notes": ["By Löwdin's projections, S's p orbital along the axis of Vzz holds 1.79 electrons, and the two across it 1.27 each on average. These counts move charge from anions to cations, so they compare only between sites with like neighbours, and to about 0.03 electron. In our tests such counts followed large changes of a gradient, but not always those of about 10%."]}, "run_times": {"this_property": ["r²SCAN+rVV10 single point with electric field gradients (10 atoms, 144 k-points): 17 s on 4 vCPUs (Intel Xeon).", "r²SCAN+rVV10 single point (10 atoms, 144 k-points): 29 s on 4 vCPUs (Intel Xeon).", "Together these used 3.1 vCPU-minutes."]}}